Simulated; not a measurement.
{"formula": "Sc2Co5ZnSi2", "space_group": "P4/mbm", "property": "magnetic ground state among collinear orders", "method": {"name": "r²SCAN", "program": "dft", "known_error": "On metals of V to Ni other than oxides and halides in our tests, it told rightly whether a magnet has a net moment or is an antiferromagnet in 82 of 96, made strong magnets' net moments 14% too large on average, and gave moments to 13 of 22 that have no magnetic order. Its competing phases and elements may have used any of our builds. Put on one zero, their energies agreed within 0.13 meV per atom in nine of ten, but about one magnetic run in fifty ended in another state."}, "notes": ["The moments are spins alone, and a site's is that within a sphere whose radius is about 0.4 of its atom's shortest bond.", "A label such as Co2 counts that element's sites, in the structure's order.", "r²SCAN puts the magnetic metals Cr, Fe and Co too low in energy beside many of their compounds, so one that has been made can seem unstable, most of all where that element is among its competing phases.", "Plain r²SCAN's moments in the antiferromagnetic metals that we tested were about right where the measured ones are large, but 1 to 2 μB too high where those are about 2 μB or less. Plain r²SCAN also gives moments, small or large, to many metals that have no magnetic order."], "caution": "Some of these results are doubtful; see the notes after them.", "structure": {"cell": {"a": 9.122, "c": 3.157}, "sites": [["Sc", "4g", 0.174, 0.674, 0], ["Co", "2c", 0, 0.5, 0.5], ["Co", "8j", 0.0664, 0.2094, 0.5], ["Zn", "2a", 0, 0, 0], ["Si", "4g", 0.3771, 0.8771, 0]], "relaxed_in": "r²SCAN", "starting_structure": "a calculated one from the Alexandria database"}, "values": {"magnetic_order": "antiferromagnetic", "kind_of_order_is_decided_in_this_method": true, "net_moment_μB_per_formula_unit": 0.0, "site_moments_μB": {"Co2": [1.04, -1.04]}, "list_of_orders": [{"order": "the ground state's order (spins opposed in all of the Co2–Co2 pairs at 2.82 Å and all at 2.87 Å)", "energy_meV_per_magnetic_atom": -46}, {"order": "spins opposed in all of the Co2–Co2 pairs at 2.82 Å and none at 2.87 Å", "energy_meV_per_magnetic_atom": -40}, {"order": "spins opposed in 3/4 of the Co2–Co2 pairs at 2.82 Å and half at 2.87 Å", "energy_meV_per_magnetic_atom": -28}, {"order": "parallel spins (0.4 μB on only 4/5 of the Co)", "energy_meV_per_magnetic_atom": 0}]}, "ground_state": {"method": "r²SCAN", "program": "dft", "energy_above_hull_meV_per_atom": 120}, "notes_on_the_results": {"notes": ["By their coarse meshes of k-points, the list's energies can be several meV off.", "Spins are opposed in all of the Co2–Co2 pairs at 2.83 Å and in all at 2.89 Å.", "This is the lowest state found from 37 collinear starts. The list's distances and energies, per magnetic atom, are from rougher runs with fewer k-points, on the structure relaxed from parallel spins. With the two compared states relaxed and with the full k-points, this state lies 52 meV per magnetic atom below parallel spins. The list leaves out further states, from −19.8 up. The atoms that count as magnetic here are 4/5 of the Co."]}}